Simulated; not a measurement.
{"formula": "TaI2Br5", "space_group": "I4mm", "property": "magnetic ground state among collinear orders", "method": {"name": "r²SCAN+rVV10", "program": "dft", "known_error": "On oxides and halides that come out as metals without a U in our tests, it told rightly whether a magnet has a net moment or is an antiferromagnet in 25 of 44, and gave moments to 32 of 38 that have no magnetic order. Its competing phases and elements may have used any of our builds. Put on one zero, their energies agreed within 0.13 meV per atom in nine of ten, but about one magnetic run in fifty ended in another state."}, "notes": ["The moments are spins alone, and a site's is that within a sphere whose radius is about 0.4 of its atom's shortest bond.", "The values with spin–orbit coupling rest on a further run, with no atom moved and the spins started along c. All the others leave it out.", "Without a U, r²SCAN+rVV10 can turn an insulating oxide or halide with moments into a metal.", "r²SCAN+rVV10 can give a metal moments that are too large, or that the real one lacks, and can choose the wrong order."], "caution": "Some of these results are doubtful; see the notes after them.", "values": {"magnetic_order": "ferromagnetic", "kind_of_order_is_decided_in_this_method": false, "net_moment_μB_per_formula_unit": 0.55, "magnetisation_T": 0.021, "site_moments_μB": {"I": 0.19}, "spin_polarisation_at_fermi_level_percent": -84, "with_spin_orbit": {"net_spin_moment_μB_per_formula_unit": 0.21}, "without_it_on_the_same_k_points": {"net_spin_moment_μB_per_formula_unit": 0.44}, "list_of_orders": [{"order": "parallel spins", "energy_meV_per_magnetic_atom": 0}, {"order": "no moments", "energy_meV_per_magnetic_atom": 7.5}]}, "structure": {"cell": {"a": 10.091, "c": 5.916}, "sites": [["Ta", "2a", 0, 0, 0], ["I", "4b", 0, 0.5, 0.1735], ["Br", "2a", 0, 0, 0.4012], ["Br", "8c", 0.168, 0.168, 0.906]], "relaxed_in": "r²SCAN+rVV10", "starting_structure": "a calculated one from the Alexandria database"}, "ground_state": {"method": "r²SCAN+rVV10", "program": "dft", "energy_above_hull_meV_per_atom": 117}, "notes_on_the_results": {"notes": ["By their coarse meshes of k-points, the list's energies can be several meV off.", "The polarisation is averaged over about 0.1 eV, and is negative since it favours the minority spin.", "The magnetic order is undecided, since the lowest states are too close to rank with confidence. One of them has no moments, and the values are for another.", "No state is clearly lower than this one, of those found from 13 collinear starts. The list's distances and energies, per I, are from rougher runs with fewer k-points, on the structure relaxed from parallel spins. With the two compared states relaxed and with the full k-points, the best other state lies 1.9 meV per I higher. One rougher run, whose opposed spins are slight within the atomic spheres, ended 1.6 meV per I below parallel spins, and isn't counted among the other states."]}}